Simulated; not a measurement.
{"formula": "Au5In2", "space_group": "C2/m", "property": "relaxed structure and formation energy", "method": {"name": "r²SCAN", "program": "dft", "known_error": "On alloys and other crystals with few anions or none in our tests, it missed measured formation enthalpies by 0.05 eV per atom and volumes by 1.5% on average. Its competing phases and elements may have used any of our builds. Put on one zero, their energies agreed within 0.13 meV per atom in nine of ten, but about one magnetic run in fifty ended in another state."}, "notes": ["DFT took every step of the relaxation. No distortion of lower symmetry was looked for, except any that an order of spins or orbitals brings, so the crystal may be unstable against one.", "The values with spin–orbit coupling rest on a further run, with no atom moved. All the others leave it out.", "The hull is built from a list of measured and predicted phases of these elements, in the same method. Most of those were relaxed by a learned potential and then loosely by DFT, which in a few left the potential's cell as it was.", "In our tests the cohesive energies of 22 transition metals missed by 0.4 eV per atom on average, and a compound carries its elements' errors in proportion.", "The states at the Fermi level are averaged over about 0.1 eV.", "A label such as Au1 counts that element's sites, in the structure's order.", "The formation energy is relative to fcc Au and tetragonal In."], "caution": "Some of these results are doubtful; see the notes after them.", "structure": {"cell": {"a": 7.747, "b": 7.629, "c": 4.769, "beta": 104.06}, "sites": [["Au", "2a", 0, 0, 0], ["Au", "8j", 0.1053, 0.315, 0.7861], ["In", "4i", 0.2491, 0, 0.6245]], "relaxed_in": "r²SCAN", "before_relaxation": {"source": "a calculated one from the Alexandria database", "space_group": "C2/m", "cell": {"a": 7.849, "b": 6.961, "c": 6.384, "beta": 121.54}, "sites": [["Au", "2a", 0, 0, 0], ["Au", "8j", 0.1155, 0.2844, 0.7583], ["In", "4i", 0.2416, 0, 0.5442]]}}, "values": {"formation_energy_eV_per_atom": -0.133, "energy_above_hull_meV_per_atom": 29, "cohesive_energy_eV_per_atom": 3.26, "band_gap_eV": 0.0, "states_at_fermi_level_per_eV_per_atom": 0.29, "unenhanced_sommerfeld_coefficient_mJ_per_K2_per_mol_of_atoms": 0.68, "density_g_per_cm3": 14.75, "volume_Å3_per_atom": 19.53, "magnetic_order": "none", "formation_energy_with_spin_orbit_eV_per_atom": -0.133, "band_gap_with_spin_orbit_eV": 0.0, "states_at_fermi_level_with_spin_orbit_per_eV_per_atom": 0.28, "dimensions_of_bonding": 3, "is_polar": false, "nearest_neighbours_Å": {"Au–Au": 2.81, "Au–In": 2.83}, "neighbours": {"Au1": "8 Au (4 at 2.81 and 4 at 3.30 Å) and 4 In (2 at 2.93 and 2 at 3.13 Å)", "Au2": "6 Au (5 at 2.81 to 2.91 and 1 at 3.30 Å) and 4 In at 2.83 to 3.10 Å", "In": "10 Au at 2.83 to 3.13 Å"}, "shortest_distances_of_other_pairs_Å": {"In–In": 3.75}, "lowest_mixture_of_other_formulas": [{"formula": "Au10In3", "space_group": "P6_3/m", "share_of_atoms": 0.796, "formation_energy_eV_per_atom": -0.131, "structure_is_from": "the Materials Project"}, {"formula": "AuIn", "space_group": "Cmcm", "share_of_atoms": 0.204, "formation_energy_eV_per_atom": -0.28, "structure_is_from": "our own calculations"}], "energy_above_that_mixture_meV_per_atom": 29}, "notes_on_the_results": {"notes": ["The crystal's relaxation moved far from the starting structure.", "Started from a learned potential's guess instead, DFT relaxes the crystal into another form, which isn't clearly lower.", "Another structure of this formula, one from Alexandria in space group C2/c, lies 13 meV per atom below the crystal. That structure has a formation energy of −0.146 eV per atom and 18.6 Å³ per atom, and is listed with 14 atoms in its primitive cell. On its own mesh of k-points, that structure's gap is zero in r²SCAN.", "No lower state came from starting with parallel spins."]}, "run_times": {"relaxation_and_ground_state": ["The learned potential PET-MAD, first guess at the structure, which DFT may not use (7 atoms): 14 s on 4 vCPUs (AMD EPYC).", "r²SCAN single point, 8 runs (7 atoms): from 12 s (245 k-points, light settings) to 30 s (288 k-points, spin-polarised, light settings) on 4 vCPUs (Intel Xeon), summing to 2.5 min.", "r²SCAN single point, 2 runs (7 atoms): 11 s (726 k-points) and 12 s (700 k-points) on 16 vCPUs (Intel Xeon).", "r²SCAN relaxation, 5 runs (7 atoms): from 16 s (294 k-points, 8 steps) to 42 s (726 k-points, 9 steps) on 16 vCPUs (Intel Xeon), summing to 2.5 min.", "r²SCAN relaxation, 2 runs (7 atoms): 24 s (120 k-points, 5 steps) and 42 s (100 k-points, 15 steps) on 4 vCPUs (Intel Xeon).", "r²SCAN single point with band energies (7 atoms, 336 k-points, bands at 429 k-points): 19 s on 16 vCPUs (Intel Xeon).", "r²SCAN single point with density of states (7 atoms, 144 k-points, 1,152-point k-mesh for the density of states): 11 s on 16 vCPUs (Intel Xeon).", "r²SCAN+SOC single point with density of states (7 atoms, 144 k-points, 1,152-point k-mesh for the density of states): 32 s on 16 vCPUs (Intel Xeon).", "Together these used 77 vCPU-minutes."]}}